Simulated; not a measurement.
{"formula": "Na2BCl5", "space_group": "Cm", "property": "band gap", "method": {"name": "HSE06, without phonons or spin–orbit coupling, but for the values that name the coupling", "program": "dft"}, "notes": ["HSE06's band edges were sought on its k-mesh, at points where the ground state's bands lie at or near their edges, and where its own levels pointed to a narrower gap. So a place that symmetry doesn't fix is usually taken from those bands, and is only rough.", "Coordinates of k are in the reciprocal axes of the conventional cell."], "caution": "The crystal's structure or ground state is in some doubt; see the notes after the results.", "structure": {"cell": {"a": 7.438, "b": 7.431, "c": 7.531, "beta": 89.68}, "sites": [["Na", "4b", 0, 0.2459, 0], ["B", "2a", 0.0039, 0, 0.4865], ["Cl", "2a", 0.1622, 0, 0.6563], ["Cl", "2a", 0.2538, 0, 0.0946], ["Cl", "2a", 0.7447, 0, 0.9082], ["Cl", "4b", 0.4227, 0.2969, 0.4048]], "relaxed_in": "r²SCAN+rVV10", "starting_structure": "a calculated one from the Alexandria database"}, "values": {"band_gap_eV": 5.52, "gap_type": "indirect", "valence_top_at": "zone-boundary point k = (0.5, 0.5, 0)", "conduction_bottom_at": "near k = (0.54, 0, 0.17)", "least_direct_gap_eV": 5.6, "least_direct_gap_at": "near k = (0.49, 0.3, 0.02)", "band_gap_with_spin_orbit_eV": 5.51}, "ground_state": {"method": "r²SCAN+rVV10", "program": "dft", "energy_above_hull_meV_per_atom": 91, "band_gap_eV": 4.64, "magnetic_order": "none"}, "notes_on_the_results": {"notes": ["The gap with spin–orbit coupling is HSE06's, less the 0.01 eV that the coupling takes from the gap in r²SCAN on this structure.", "The remaining notes are on the crystal's structure and ground state.", "The crystal's strongest bonds, judged by their lengths, formed layers before its relaxation, and now form a three-dimensional network."], "on_the_method": {"known_error": "In our tests on ten ionic halides to which it gave 4 to 6 eV, HSE06 was 1.1 to 2.6 eV narrower than the measured band gap."}}, "run_times": {"this_property": ["HSE06 single point with band energies (8 atoms, 30 k-points, bands at 6 k-points): 9 s on 16 vCPUs (Intel Xeon).", "r²SCAN single point, 2 runs (8 atoms): 10 s (45 k-points) and 24 s (192 k-points) on 4 vCPUs (Intel Xeon).", "r²SCAN single point with band energies, 2 runs (8 atoms, 45 k-points): 14 s (bands at 32 k-points) and 15 s (bands at 79 k-points) on 4 vCPUs (Intel Xeon).", "r²SCAN+SOC single point with band energies (8 atoms, 45 k-points, with a search for the band edges over many further k-points): 20 s on 16 vCPUs (Intel Xeon).", "Together these used 12 vCPU-minutes.", "Of these, the runs added for a study of the band edges with spin–orbit coupling (methods run: r²SCAN, r²SCAN+SOC) used 9.5 vCPU-minutes.", "A calculation may also rest on runs that weren't added for it."]}}